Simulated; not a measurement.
{"formula": "Na2SO4", "space_group": "Pnma", "property": "Bader charges", "method": {"name": "r²SCAN, with Bader's analysis of the density", "program": "our DFT code", "known_error": "In our tests on over 100 crystals, our DFT code's and VASP's mean charges of an element differed by 0.01 e in the median, and by about 0.3 e at most, in perchlorates, where our DFT code's match a calculation with all the electrons."}, "notes": ["A Bader charge is not an oxidation state: in a salt it's usually smaller, and in an alloy it also counts how the atoms share the space.", "Our own script averages the atoms' charges, and gives any maximum of the density on a bond between two like atoms of a non-metal or metalloid to those atoms.", "The remaining notes are on the crystal's structure and ground state.", "A real form can lie above another if it is made at high pressure or temperature. DFT can also misrank two forms, as r²SCAN puts rutile above anatase, and hcp Co above bcc.", "The gap in r²SCAN is typically 20 to 30% too narrow, by our tests."], "values": {"mean_charges_e": {"Na": 0.9, "S": 4.07, "O": -1.47}, "mean_basin_volumes_Å3": {"Na": 8.5, "S": 3.4, "O": 16.5}}, "structure": {"cell": {"a": 9.481, "b": 6.976, "c": 5.217}, "sites": [["Na", "4a", 0, 0, 0], ["Na", "4c", 0.1436, 0.25, 0.4823], ["S", "4c", 0.3207, 0.25, 0.9892], ["O", "4c", 0.1639, 0.25, 0.9685], ["O", "4c", 0.3641, 0.25, 0.2631], ["O", "8d", 0.1231, 0.5773, 0.3616]], "relaxed_in": "r²SCAN", "starting_structure": "a calculated one from the Materials Project"}, "ground_state": {"method": "r²SCAN", "program": "our DFT code", "energy_above_hull_meV_per_atom": 6, "magnetic_order": "none"}, "notes_on_the_results": {"notes": ["The remaining notes are on the crystal's structure and ground state.", "The crystal lies 6 meV per atom above another structure of this formula, a measured one (COD 9004092) in space group Fddd."]}, "run_times": {"this_property": ["Our DFT code, r²SCAN single point with Bader charges (28 atoms, 120 k-points): 13 s on 16 vCPUs (AMD EPYC)."]}}